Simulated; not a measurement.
{"formula": "BaTiO3", "space_group": "Amm2", "property": "doping limits", "method": {"name": "r²SCAN supercells of the charged native defects, at one k-point, corrected for their size, and set against HSE06's band edges, with the energies of some that come near setting a limit from a larger supercell of 130 atoms", "program": "VASP 6.6.1, with our DFT code for the band edges and the permittivity, and pydefect 0.10.1 for the correction", "known_error": "Where two crystals' limits differed by 0.75 eV or more, the one with the lower value had reached the higher measured carrier density in 26 of 26 p-type pairs, mostly against three oxides, and 36 of 47 n-type ones, and in wide gaps the limits can be too hopeful by 0.7 eV or more."}, "notes": ["A limit is the Fermi level at which the first of these native defects costs nothing, and says nothing of whether a dopant dissolves or is shallow.", "Aligned by the mean electrostatic potential, HSE06's valence-band top lies 0.71 eV below r²SCAN's, and its conduction-band bottom 0.42 eV above r²SCAN's, whose gap is 2.62 eV with the supercell's settings. HSE06 can make a gap this wide too narrow, and both limits too hopeful. In our tests the limits were up to 0.7 eV too hopeful in main-group oxides and nitrides, and the gaps fell shortest in salts, while those of titanates and a tantalate were about right. The chemical potentials are bounded by the crystal's competing phases, calculated in our DFT code with r²SCAN at 0 K, and by O₂ at 1000 K and 1 bar, with free energies from CODATA and the NIST-JANAF tables. Any lower form of its own formula is ignored.", "The remaining notes are on the crystal's structure and ground state.", "The gap in r²SCAN is typically 20 to 30% too narrow, by our tests."], "caution": "Some of these results are doubtful; see the notes after them.", "values": {"host_band_gap_eV": 3.75, "p_type_limit_above_valence_band_eV": 1.04, "n_type_limit_below_conduction_band_eV": -0.67, "growth_for_these_limits": "the best for each doping"}, "structure": {"cell": {"a": 3.963, "b": 5.716, "c": 5.749}, "sites": [["Ba", "2a", 0, 0, 0], ["Ti", "2b", 0.5, 0, 0.4844], ["O", "2a", 0, 0, 0.5181], ["O", "4e", 0.5, 0.243, 0.2713]], "relaxed_in": "r²SCAN", "starting_structure": "a measured one from the Crystallography Open Database"}, "ground_state": {"method": "r²SCAN", "program": "our DFT code", "energy_above_hull_meV_per_atom": 0, "magnetic_order": "none"}, "notes_on_the_results": {"notes": ["By its imaginary polar vibration the perfect crystal would distort at 0 K, and these numbers are for the undistorted form.", "The limits are from vacancies of Ba, Ti and O; interstitial Ba, Ti and O; the antisites O on Ba, O on Ti, Ba on O, Ti on O and Ti on Ba. Net charges are in brackets, with any spin. With its electrons paired, each is taken at its usual charges, or, if it has none, at growing charges of both signs, up to one that is too great for it, and beyond 4 only as far as its ions' full charges lead. Unpaired electrons are tried where one of those states has a level for them. A listed state needn't be the defect's stable one anywhere in the gap, and at a high charge may include carriers that the host traps beside it. The supercell has 60 atoms, and its images lie 9.8 Å apart. There, at one mean-value k-point, away from Γ, VASP relaxed 69 defect structures with PBEsol, and then, with r²SCAN, each defect's best at each charge that it held. A relaxation stops, often at its first step in the second functional, once it is predicted to gain under 4 meV more in the first or 8 meV in the second, and that gain is counted. One that runs out of steps may have up to 50 meV left. The size correction (after Kumagai and Oba) uses a static permittivity taken as 22 to over 200 by axis. In our DFT code's perturbation theory with r²SCAN a polar vibration is imaginary, at 74i cm⁻¹, so the crystal has no static permittivity of its own, and that vibration is taken as real and very soft.", "With r²SCAN, VASP also relaxed the defects that come within 0.2 eV of setting a limit in a larger supercell, of 130 atoms whose images lie 12.6 Å apart, and corrected them likewise. That changed their energies by −0.07 eV for the O vacancy (2+) and +0.18 eV for the Ti vacancy (4−). The results include those changes, while the structures and the other defects' energies are the first cell's. The first cell alone gave a p-type limit of 1.00 eV and an n-type limit of −0.62 eV. In our tests, doubling the cell once more moved such defects' pinning levels by 0.03 eV on average, either way, and by 0.16 at most.", "p-type limit: 1.04 eV, counted from the valence-band top into the gap. With the Fermi level there, the O vacancy (2+) costs nothing. This is in the growth that favours p-type doping most, with chemical potentials, counted from the elements at 0 K, of −4.86 eV for Ba, −8.88 eV for Ti and −1.10 eV for O, in equilibrium with O₂ gas at 1000 K and 1 bar and solid Ba₂TiO₄ from the Materials Project.", "In that growth, with the Fermi level at the valence-band top, the formation energies, in the order in which the donors would pin it, are −2.07 eV for the O vacancy (2+), −0.96 eV for Ti on O (6+), 0.72 eV for interstitial Ti (4+), 1.45 eV for Ti on O (5+, spin 1/2), 0.82 eV for Ti on Ba (2+), 2.93 eV for Ba on O (4+), 4.86 eV for Ti on O (4+), 7.18 eV for interstitial Ba (3+, spin 1/2), 3.43 eV for Ti on Ba (+, spin 1/2), 7.99 eV for interstitial Ba (2+) and 12.24 eV for Ti on O (2+). For a lower form of Ti on O (6+) there is only a rough estimate from PBEsol, by which it would pin the Fermi level later. Around the O vacancy (2+), its 2 nearest Ti (at first 1.85 to 2.21 Å away) move about 0.25 Å outwards.", "n-type limit: −0.67 eV, counted from the conduction-band bottom into the gap, and so inside the band. Only with the Fermi level there would the Ti vacancy (4−) cost nothing. In a gap this wide, the error in that edge leaves it open whether n-type doping is hindered. This is in the growth that favours n-type doping most, with chemical potentials, counted from the elements at 0 K, of −0.56 eV for Ba, −0.27 eV for Ti and −5.40 eV for O, in equilibrium with solid Ti₂O from the Materials Project and solid Ba₂TiO₄ from the Materials Project.", "In that growth, with the Fermi level at the conduction-band bottom, the formation energies, in the order in which the acceptors would pin it, are 2.67 eV for the Ti vacancy (4−), 2.96 eV for the Ba vacancy (2−), 6.25 eV for O on Ba (4−), 9.87 eV for O on Ti (4−), 5.03 eV for interstitial O (2−), 8.77 eV for O on Ba (3−, spin 1/2), 11.68 eV for O on Ti (3−, spin 1/2), 9.87 eV for O on Ba (2−), 6.82 eV for interstitial O (−, spin 1/2), 14.31 eV for O on Ti (2−), 12.22 eV for O on Ba (−, spin 1/2) and 16.15 eV for O on Ti (−, spin 1/2). Around the Ti vacancy (4−), its 6 nearest O (at first 1.85 to 2.21 Å away) move about 0.25 Å outwards.", "O on Ba (2+), O on Ba (+), O on Ti (2+) and O on Ti (+) are left out, since each doesn't hold that charge here, and takes electrons from the valence band or from distant atoms. Ba on O (2+), Ti on O (3+), O on Ti (6−), O on Ti (5−), Ba on O (2−), Ba on O (−), Ti on O (2−) and Ti on O (−) are left out, since each doesn't hold that charge here, and gives electrons to the conduction band or to distant atoms. Whether a defect holds a charge was tested only in PBEsol or r²SCAN, so a state that is left out might be held with the Fermi level between r²SCAN's band edge and HSE06's. The n-type limit lies beyond r²SCAN's own band edge, so such a state could pin the Fermi level sooner. A hole or an electron in a wide orbital that is made of a band's own states is taken to move with that band's edge from r²SCAN to HSE06. The formation energies above include that change, which is 0.84 eV for Ti on O (2+)."]}, "run_times": {"this_property": ["Our DFT code, r²SCAN single point, 2 runs (5 atoms): 5 s (128 k-points) and 9 s (600 k-points) on 4 vCPUs (AMD EPYC).", "Our DFT code, HSE06 single point with band energies (5 atoms, 128 k-points, bands at 1 k-point): 14 s on 16 vCPUs (AMD EPYC).", "Our DFT code, r²SCAN single point with band energies (5 atoms, 250 k-points, bands at 4 k-points): 5 s on 4 vCPUs (AMD EPYC).", "Our DFT code, r²SCAN DFPT Γ-point phonons, permittivity and Born charges with their ground state (5 atoms, 128 k-points, further k-points of its own for the field's response): 18 s on 4 vCPUs (AMD EPYC).", "pydefect, finite-size charge corrections, 95 runs: 2 to 5 s each on 4 vCPUs, summing to 4.2 min.", "Its runs, timed or not, include those on the perfect crystal, and any on an element, but not those behind its hull of competing phases."]}}